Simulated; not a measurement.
{"formula": "RbNbO3", "space_group": "P4mm", "property": "point defect", "of": {"defect": "O vacancy", "site": ["O", "2c", 0.5, 0, 0.5974]}, "method": {"name": "HSE06 supercell at one k-point, with the atoms held where r²SCAN left them after a search in PBEsol, and corrected for its size", "program": "VASP 6.6.1, with our DFT code for the band gap and the permittivities, and pydefect 0.10.1 for the correction", "known_error": "Seven anion vacancies' levels were 0.5 eV from measured ones on average."}, "notes": ["A shallow level's depth isn't the hybrid's own, since the model takes its mass and permittivity from the study in r²SCAN. In such a compound of Nb, HSE06's gap may be too wide as well as too narrow, and the levels' depths err with it.", "The remaining notes are on the crystal's structure and ground state.", "The measured crystal that matches it was made under high pressure, and may be only metastable at normal pressure.", "A real form can lie above another if it is made at high pressure or temperature. DFT can also misrank two forms, as r²SCAN puts rutile above anatase, and hcp Co above bcc.", "The gap in r²SCAN is typically 20 to 30% too narrow, by our tests."], "caution": "Some of these results are doubtful; see the notes after them.", "values": {"host_band_gap_eV": 3.06, "stable_charges": [2, 1, 0], "further_charges_may_be_stable": true, "transition_levels": [{"charges": "+2/+1", "above_valence_band_eV": 3.01, "below_conduction_band_eV": 0.06, "kind": "shallow donor"}, {"charges": "+1/0", "above_valence_band_eV": null, "below_conduction_band_eV": null}]}, "structure": {"cell": {"a": 3.837, "c": 5.506}, "sites": [["Rb", "1a", 0, 0, 0], ["Nb", "1b", 0.5, 0.5, 0.5083], ["O", "1b", 0.5, 0.5, 0.1854], ["O", "2c", 0.5, 0, 0.5974]], "relaxed_in": "r²SCAN", "starting_structure": "a measured one from the Crystallography Open Database"}, "ground_state": {"method": "r²SCAN", "program": "our DFT code", "energy_above_hull_meV_per_atom": 19, "magnetic_order": "none"}, "notes_on_the_results": {"notes": ["Charges from +2 to 0 were calculated, in a supercell of 50 atoms whose images lie 10.2 Å apart. There, at one mean-value k-point, away from Γ, VASP relaxed seven defect structures with PBEsol, and then, with r²SCAN, the best at each charge that the defect held. A relaxation stops, often at its first step in the second functional, once it is predicted to gain under 4 meV more in the first or 8 meV in the second, and that gain is counted. One that runs out of steps may have up to 50 meV left. The size correction (after Kumagai and Oba) uses a static permittivity of 6 to 42 by axis. Of two sites it is on the one that is lowest at a charge of +2, by 0.83 eV in PBEsol. Its other charges were started only there, and on another site its levels may differ.", "VASP then ran HSE06 on two of the defect's structures and on the perfect cell, with the atoms held. Those are the states that were stable in r²SCAN or might become so, and the hybrid hasn't tested any other charge. The valence-band top is the perfect cell's highest level, moved by r²SCAN's step from its k-point to the true top, and the gap of 3.1 eV is HSE06's by our DFT code.", "As the Fermi level rises through the gap, the defect's charge goes from +2 to +1, then 0. (+2/+1) is shallow: no deeper state of its electron was found, and a hydrogen-like model with a calculated band mass of 0.51 free-electron masses binds it by roughly 0.056 eV. (+1/0) isn't settled: at a charge of 0, its electron might trap itself in so polar a crystal, and no distortion that would trap it was calculated. It isn't known whether the defect can turn negative.", "Counting from the valence-band top, the study from r²SCAN's energies, in the same gap, has (+2/+1) at 2.82 eV; (+1/0) not settled. That study's energy at a charge of +1 isn't plain r²SCAN's, whose self-interaction tends to spread a carrier. The trapped electron's energy is taken from its orbital, as calculated in the same structure without that carrier.", "At a charge of +2, its 2 nearest Nb (at first 1.98 Å away) move about 0.3 Å outwards.", "The remaining notes are on the crystal's structure and ground state.", "The crystal's relaxation moved far from the starting structure.", "Its volume ends 17% larger and its cell's c ends 28% longer than in the measured structure from which it began, which is beyond the usual error.", "The crystal lies 19 meV per atom above another structure of this formula, a measured one (COD 1530739) in space group P-1."]}, "run_times": {"this_property": ["Our DFT code, r²SCAN single point (5 atoms, 100 k-points): 6 s on 4 vCPUs (Intel Xeon).", "Our DFT code, HSE06 single point with band energies (5 atoms, 108 k-points, bands at 2 k-points): 11 s on 16 vCPUs (AMD EPYC).", "Our DFT code, r²SCAN single point with band energies (5 atoms, 216 k-points, bands at 4 k-points): 11 s on 4 vCPUs (Intel Xeon).", "Our DFT code, r²SCAN DFPT Γ-point phonons, permittivity and Born charges with their ground state (5 atoms, 100 k-points, further k-points of its own for the field's response): 63 s on 4 vCPUs (Intel Xeon).", "pydefect, finite-size charge corrections, 10 runs: 2 to 5 s each on 4 vCPUs, summing to 32 s.", "Its runs, timed or not, include those on the perfect crystal, and the semilocal search for the defect's structures."]}}